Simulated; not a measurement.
{"series": "Ions by the loss of Cl from MEt2Cl2, in the gas", "what_changes": "the central atom, M", "about": "These values are gathered from the members' own records, and the series may have further members that aren't given here. A pair of members is compared in the methods that have both. The methods disagree on it if two put it in opposite orders, each by more than any stated margin, and it's otherwise too close to tell if one is within that margin. Signs are counted likewise. A percentage is null where the mean size is within the margin. Agreement between methods doesn't show that they're right.", "quantities": [{"quantity": "the threshold at 0 K of dissociative attachment, with the electron on what is lost, in eV", "methods_and_checks": ["A threshold is the least energy that an electron has to bring for the parts at rest, with no barrier or resonance calculated, and a negative one means that the step gives out energy. Single points in PySCF, in a triple-zeta basis with diffuse functions (quadruple zeta for CCSD(T)), on ωB97X-D3(BJ) structures, with a shared spin–orbit shift and, unless the value is vertical, zero-point energy. A member may never have been made. Each ion has the lowest form that any start reached. Other isomers weren't searched for, and may lie lower. Thresholds of attachment aren't checked against measurements."], "members": [{"member": "e⁻ + SiEt2Cl2 → SiEt2Cl + Cl⁻", "ωB97M-V": 1.47, "PBE0-D3(BJ)": 1.33, "r²SCAN-D4": 1.27, "B2GP-PLYP-D3(BJ)": 1.39, "CCSD(T)": 1.43}, {"member": "e⁻ + GeEt2Cl2 → GeEt2Cl + Cl⁻", "ωB97M-V": 0.73, "PBE0-D3(BJ)": 0.74, "r²SCAN-D4": 0.67, "B2GP-PLYP-D3(BJ)": 0.78, "CCSD(T)": 0.8}, {"member": "e⁻ + SnEt2Cl2 → SnEt2Cl + Cl⁻", "ωB97M-V": 0.5, "PBE0-D3(BJ)": 0.5, "r²SCAN-D4": 0.43, "B2GP-PLYP-D3(BJ)": 0.53, "CCSD(T)": 0.56}], "agreement": {"margin": 0.05, "all methods": {"on_each_member's_sign": {"agree": 3, "disagree": 0}, "on_each_pair's_order": {"agree": 3, "disagree": 0}}, "PBE0-D3(BJ) against ωB97M-V": {"on_each_member's_sign": {"agree": 3, "disagree": 0}, "on_each_pair's_order": {"agree": 3, "disagree": 0}, "mean_difference": -0.0433, "mean_absolute_difference_as_percent_of_the_mean_size": 5.6, "mean_absolute_difference_in_changes_between_members_as_percent_of_their_mean_size": 15.5}, "r²SCAN-D4 against ωB97M-V": {"on_each_member's_sign": {"agree": 3, "disagree": 0}, "on_each_pair's_order": {"agree": 3, "disagree": 0}, "mean_difference": -0.11, "mean_absolute_difference_as_percent_of_the_mean_size": 12.2, "mean_absolute_difference_in_changes_between_members_as_percent_of_their_mean_size": 14.4}, "B2GP-PLYP-D3(BJ) against ωB97M-V": {"on_each_member's_sign": {"agree": 3, "disagree": 0}, "on_each_pair's_order": {"agree": 3, "disagree": 0}, "mean_difference": 0.0, "mean_absolute_difference_as_percent_of_the_mean_size": 5.9, "mean_absolute_difference_in_changes_between_members_as_percent_of_their_mean_size": 13.4}, "CCSD(T) against ωB97M-V": {"on_each_member's_sign": {"agree": 3, "disagree": 0}, "on_each_pair's_order": {"agree": 3, "disagree": 0}, "mean_difference": 0.03, "mean_absolute_difference_as_percent_of_the_mean_size": 6.3, "mean_absolute_difference_in_changes_between_members_as_percent_of_their_mean_size": 11.3}}}, {"quantity": "the threshold at 0 K of dissociative ionisation, in eV", "methods_and_checks": ["A threshold is the least energy that an electron has to bring for the parts at rest, with no barrier or resonance calculated, and a negative one means that the step gives out energy. Single points in PySCF, in a triple-zeta basis with diffuse functions (quadruple zeta for CCSD(T)), on ωB97X-D3(BJ) structures, with a shared spin–orbit shift and, unless the value is vertical, zero-point energy. A member may never have been made. Each ion has the lowest form that any start reached. Other isomers weren't searched for, and may lie lower. The check that follows covers only the members that are marked as within it. On 16 measured thresholds of dissociative ionisation (of halomethanes, three hydrides and three carbonyls), ωB97M-V is off by a mean of 0.25 eV (2.1%), which passes the limit of 3% that was set beforehand, as do its trends."], "members": [{"member": "e⁻ + SiEt2Cl2 → SiEt2Cl⁺ + Cl + 2 e⁻", "ωB97M-V": 11.44, "PBE0-D3(BJ)": 11.41, "r²SCAN-D4": 11.45, "B2GP-PLYP-D3(BJ)": 11.39, "CCSD(T)": 11.51}, {"member": "e⁻ + SnEt2Cl2 → SnEt2Cl⁺ + Cl + 2 e⁻", "ωB97M-V": 10.84, "PBE0-D3(BJ)": 10.74, "r²SCAN-D4": 10.8, "B2GP-PLYP-D3(BJ)": 10.76, "CCSD(T)": 10.86}], "agreement": {"margin": 0.05, "all methods": {"on_each_member's_sign": {"agree": 2, "disagree": 0}, "on_each_pair's_order": {"agree": 1, "disagree": 0}}, "PBE0-D3(BJ) against ωB97M-V": {"on_each_member's_sign": {"agree": 2, "disagree": 0}, "on_each_pair's_order": {"agree": 1, "disagree": 0}, "mean_difference": -0.065, "mean_absolute_difference_as_percent_of_the_mean_size": 0.6, "mean_absolute_difference_in_changes_between_members_as_percent_of_their_mean_size": 11.7}, "r²SCAN-D4 against ωB97M-V": {"on_each_member's_sign": {"agree": 2, "disagree": 0}, "on_each_pair's_order": {"agree": 1, "disagree": 0}, "mean_difference": -0.015, "mean_absolute_difference_as_percent_of_the_mean_size": 0.2, "mean_absolute_difference_in_changes_between_members_as_percent_of_their_mean_size": 8.3}, "B2GP-PLYP-D3(BJ) against ωB97M-V": {"on_each_member's_sign": {"agree": 2, "disagree": 0}, "on_each_pair's_order": {"agree": 1, "disagree": 0}, "mean_difference": -0.065, "mean_absolute_difference_as_percent_of_the_mean_size": 0.6, "mean_absolute_difference_in_changes_between_members_as_percent_of_their_mean_size": 5.0}, "CCSD(T) against ωB97M-V": {"on_each_member's_sign": {"agree": 2, "disagree": 0}, "on_each_pair's_order": {"agree": 1, "disagree": 0}, "mean_difference": 0.045, "mean_absolute_difference_as_percent_of_the_mean_size": 0.4, "mean_absolute_difference_in_changes_between_members_as_percent_of_their_mean_size": 8.3}}}, {"quantity": "the threshold at 0 K of dissociative attachment, with the electron on what remains, in eV", "methods_and_checks": ["A threshold is the least energy that an electron has to bring for the parts at rest, with no barrier or resonance calculated, and a negative one means that the step gives out energy. Single points in PySCF, in a triple-zeta basis with diffuse functions (quadruple zeta for CCSD(T)), on ωB97X-D3(BJ) structures, with a shared spin–orbit shift and, unless the value is vertical, zero-point energy. A member may never have been made. Each ion has the lowest form that any start reached. Other isomers weren't searched for, and may lie lower. Thresholds of attachment aren't checked against measurements."], "members": [{"member": "e⁻ + SiEt2Cl2 → SiEt2Cl⁻ + Cl", "ωB97M-V": 3.36, "PBE0-D3(BJ)": 3.4, "r²SCAN-D4": 3.43, "B2GP-PLYP-D3(BJ)": 3.38, "CCSD(T)": 3.3}, {"member": "e⁻ + SnEt2Cl2 → SnEt2Cl⁻ + Cl", "ωB97M-V": 1.78, "PBE0-D3(BJ)": 1.84, "r²SCAN-D4": 1.81, "B2GP-PLYP-D3(BJ)": 1.75, "CCSD(T)": 1.73}], "agreement": {"margin": 0.05, "all methods": {"on_each_member's_sign": {"agree": 2, "disagree": 0}, "on_each_pair's_order": {"agree": 1, "disagree": 0}}, "PBE0-D3(BJ) against ωB97M-V": {"on_each_member's_sign": {"agree": 2, "disagree": 0}, "on_each_pair's_order": {"agree": 1, "disagree": 0}, "mean_difference": 0.05, "mean_absolute_difference_as_percent_of_the_mean_size": 1.9, "mean_absolute_difference_in_changes_between_members_as_percent_of_their_mean_size": 1.3}, "r²SCAN-D4 against ωB97M-V": {"on_each_member's_sign": {"agree": 2, "disagree": 0}, "on_each_pair's_order": {"agree": 1, "disagree": 0}, "mean_difference": 0.05, "mean_absolute_difference_as_percent_of_the_mean_size": 1.9, "mean_absolute_difference_in_changes_between_members_as_percent_of_their_mean_size": 2.5}, "B2GP-PLYP-D3(BJ) against ωB97M-V": {"on_each_member's_sign": {"agree": 2, "disagree": 0}, "on_each_pair's_order": {"agree": 1, "disagree": 0}, "mean_difference": -0.005, "mean_absolute_difference_as_percent_of_the_mean_size": 1.0, "mean_absolute_difference_in_changes_between_members_as_percent_of_their_mean_size": 3.2}, "CCSD(T) against ωB97M-V": {"on_each_member's_sign": {"agree": 2, "disagree": 0}, "on_each_pair's_order": {"agree": 1, "disagree": 0}, "mean_difference": -0.055, "mean_absolute_difference_as_percent_of_the_mean_size": 2.1, "mean_absolute_difference_in_changes_between_members_as_percent_of_their_mean_size": 0.6}}}]}